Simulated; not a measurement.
{"formula": "ZnInGaTe4", "space_group": "I-4", "property": "refractive index and optical absorption", "method": {"name": "r²SCAN with spin–orbit coupling, by independent particles, with the shift that would give HSE06's gap without the coupling, and without excitons, local fields or phonons", "program": "dft", "known_error": "In our tests it missed 15 measured gaps of compounds of Tl, Pb or Bi by 0.4 eV on average, mostly too low, and eight refractive indices were 4% too high."}, "notes": ["Each transition is smeared by 0.1 eV, which limits how well an onset is placed.", "The onsets share the error of HSE06's gap. In our tests on 150 semiconductors to which it gave 1 to 4 eV, HSE06 missed the measured gap by 0.3 eV on average, and was up to about 1 eV too narrow in ionic ones.", "The remaining notes are on the crystal's structure and ground state.", "The gap in r²SCAN+rVV10 is typically 20 to 30% too narrow, by our tests.", "With spin–orbit coupling a gap in r²SCAN+rVV10 is usually too narrow, so it needn't be nearer the real one than the gap without."], "caution": "Some of these results are doubtful; see the notes after them.", "values": {"refractive_index_at_long_wavelengths": 2.94, "electronic_permittivity": 8.64, "refractive_index_at_589_nm": 3.51, "refractive_index_at_589_nm_by_polarisation": {"across c": 3.5, "along c": 3.53}, "birefringence_at_long_wavelengths": 0.01, "birefringence_at_589_nm": 0.035, "abbe_number": null, "onset_of_direct_absorption_at_1_per_μm_eV": 1.73, "onset_above_band_gap_eV": 0.14, "onset_of_direct_absorption_at_10_per_μm_eV": 2.43, "direct_absorption_at_589_nm_per_μm": 3.1, "efficiency_of_an_ideal_solar_cell_0.5_μm_thick_by_direct_absorption_percent": 25.9}, "structure": {"cell": {"a": 6.135, "c": 11.895}, "sites": [["Zn", "2a", 0, 0, 0], ["In", "2b", 0, 0, 0.5], ["Ga", "2c", 0, 0.5, 0.25], ["Te", "8g", 0.227, 0.2507, 0.8619]], "relaxed_in": "r²SCAN+rVV10", "starting_structure": "a calculated one from the Open Quantum Materials Database"}, "ground_state": {"method": "r²SCAN+rVV10", "program": "dft", "energy_above_hull_meV_per_atom": 4, "magnetic_order": "none"}, "notes_on_the_results": {"notes": ["Every transition is moved up by 0.35 eV, which without the coupling would make the least direct gap 1.87 eV, as in HSE06. The coupling narrows r²SCAN's least direct gap by 0.28 eV, to 1.25 eV, which the shift makes 1.60 eV. The band gap is taken as 1.60 eV too, since the change in r²SCAN's would leave the one in HSE06 at 1.61 eV, above that direct gap.", "The polarisations' onsets lie close together: their spread, from where one reaches 1 per μm to where all do, is 0.08 eV.", "Up to 9 eV, the mean ε₂, smoothed by 0.1 eV, has a peak of 13 at 4.9 eV.", "Light of 589 nm lies above the direct gap, so the index there is the real part of a complex one, which we haven't tested and which can change fast with the wavelength. The mean index rises by 0.6373 from 656 to 486 nm, for an Abbe number of 3.9, which doesn't count, since the crystal absorbs at or near those wavelengths.", "Sunlight (AM1.5G) offers 25.6 mA/cm² above the band gap of 1.60 eV, of which a film 500 nm thick on a mirror, with no reflection at its front, absorbs 21.8. With only the radiative loss of a perfect absorber with that gap, a film's efficiency would be 25.9%.", "Without the coupling, by the same functional and shift, absorption would reach 1 per μm at 1.96 eV, which is 0.09 eV above its band gap of 1.87 eV; the spread between polarisations would be 0.11 eV; at 589 nm the absorption would be 2.5 per μm and the index 3.44; a film's efficiency would be 22.8%."]}, "run_times": {"this_property": ["r²SCAN single point, 2 runs (7 atoms): 9 s (4×4×4 k-mesh) and 18 s (200 k-points) on 4 vCPUs (AMD EPYC).", "r²SCAN single point with band energies, 2 runs (7 atoms, 4×4×4 k-mesh): 14 s (bands at 27 k-points) and 24 s (bands at 62 k-points) on 4 vCPUs (AMD EPYC).", "HSE06 single point with band energies (7 atoms, 75 k-points, bands at 4 k-points): 48 s on 16 vCPUs (AMD EPYC).", "r²SCAN+SOC single point with band energies (7 atoms, 4×4×4 k-mesh, with a search for the band edges over many further k-points): 14 s on 16 vCPUs (AMD EPYC).", "r²SCAN+SOC single point with independent-particle optics (7 atoms, 4×4×4 k-mesh, 16×16×16 k-mesh for the optics, 80 empty bands): 52 min on 16 vCPUs (Intel Xeon).", "r²SCAN single point with independent-particle optics (7 atoms, 4×4×4 k-mesh, 16×16×16 k-mesh for the optics, 40 empty bands): 3.3 min on 16 vCPUs (AMD EPYC).", "r²SCAN single point with independent-particle optics (7 atoms, 75 k-points, 40 empty bands, k·p interpolation between the k-points): 2.1 min on 4 vCPUs (AMD EPYC).", "Together these used 15 vCPU-hours."]}}